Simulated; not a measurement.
{"formula": "Fe2O2(TeO3)", "space_group": "P2_1/c", "property": "vacancy", "of": {"defect": "Te vacancy", "charge": 0}, "method": {"name": "r²SCAN+U (U = 2.5 eV on Fe) supercell, relaxed in a fixed cell", "program": "dft", "known_error": ""}, "notes": ["It is in an antiferromagnetic supercell of 128 atoms that repeats every 11.8 Å.", "No start put an electron or a hole on a chosen atom, so a lower state in which one is trapped may have been missed.", "In the compound the chemical potential of Te is at most its element's, and wherever it is lower, the vacancy costs less by as much.", "Only the neutral defect was calculated, though in a crystal with a gap a charged one may cost less.", "The values leave out spin–orbit coupling.", "The remaining notes are on the crystal's structure and ground state.", "In our tests on oxides, the gap in r²SCAN with a U missed measured ones by 0.5 eV on average, and was about as often too wide as too narrow.", "r²SCAN+U can choose the wrong magnetic order, or give one to a crystal that really has none."], "values": {"formation_energy_with_its_atom_put_in_its_element_eV": 6.11, "the_same_with_no_atom_moved_eV": 9.22, "element_as": "trigonal Te (space group P3_121)", "change_of_net_moment_muB": 0.0}, "structure": {"cell": {"a": 7.699, "b": 4.955, "c": 10.878, "beta": 103.07}, "sites": [["Fe", "4e", 0.0322, 0.0634, 0.3675], ["Fe", "4e", 0.1838, 0.04, 0.0928], ["Te", "4e", 0.3582, 0.5513, 0.3359], ["O", "4e", 0.0519, 0.7505, 0.4847], ["O", "4e", 0.0945, 0.625, 0.7308], ["O", "4e", 0.2321, 0.1056, 0.6851], ["O", "4e", 0.2594, 0.2078, 0.9362], ["O", "4e", 0.4233, 0.6293, 0.6576]], "relaxed_in": "r²SCAN+U (U = 2.5 eV on Fe)", "starting_structure": "a calculated one from the Materials Project"}, "ground_state": {"method": "r²SCAN+U", "program": "dft", "energy_above_hull_meV_per_atom": 1, "magnetic_order": "antiferromagnetic"}, "notes_on_the_results": {"notes": ["Relaxing moves the nearest atoms: 3 O by between 1.06 Å inwards and 0.07 Å outwards. That counts only the distance from the site, and the whole move is up to 1.85 Å. The distances that shorten by 0.4 Å or more, to under 3.6 Å, are 2 O–O from 2.85 to 1.44 Å, 1 Fe–O from 4.53 to 3.01 Å, 1 Fe–O from 3.94 to 3.10 Å, 1 Fe–O from 4.82 to 3.13 Å, 1 Fe–O from 4.53 to 3.26 Å, 2 O–O from 4.40 to 3.19 Å and 2 more, which may include new bonds.", "The crystal's gap in r²SCAN+U is 2.45 eV, and the vacancy leaves 1.0 electrons in it, about 0.4 eV above the valence band, and 1.0 electrons in it, about 0.8 eV above the valence band. Its empty levels lie down to about 0.1 eV under the conduction band.", "A learned potential (PET-OMat) gave DFT its first guess. It also pushed the atoms around this vacancy to look for other minima, and the lowest that it reached in that way led DFT to a higher form. Six further starting structures for DFT had a new bond between two of the vacancy's anions, or one anion moved into the empty site. One of the second kind gave the lowest form. Also relaxed: the same site from a starting structure with an anion in the empty site, 0.11 eV higher (its largest move is O's 2.02 Å, its shortest new contact is O–O at 1.43 Å and its highest filled level lies about 0.7 eV above the valence band); the same site from a starting structure with bonded anions, 0.24 eV higher (its largest move is O's 1.64 Å and its shortest new contact is O–O at 1.24 Å); the same site from a starting structure with bonded anions, 0.27 eV higher (its largest move is O's 1.87 Å, its shortest new contact is O–O at 1.31 Å and its highest filled level lies about 0.6 eV above the valence band); the same site from a starting structure with bonded anions, 0.35 eV higher; the same site from a pushed guess, 0.39 eV higher; the same site from a starting structure with an anion in the empty site, 0.51 eV higher; the same site from the undistorted crystal, 1.71 eV higher."]}, "run_times": {"this_property": ["The learned potential PET-OMat, relaxations of a supercell with a vacancy (127 atoms, 1 defect position): 2.4 min on 16 vCPUs (AMD EPYC).", "r²SCAN+U relaxation in a fixed cell, 9 runs (4 k-points, spin-polarised): from 2.3 min (128 atoms, 6 steps) to 12 min (127 atoms, 18 steps) on 16 vCPUs (AMD EPYC), summing to 51 min.", "r²SCAN+U single point, 5 runs (spin-polarised): from 22 s (32 atoms, 48 k-points) to 3.4 min (127 atoms, 12 k-points) on 16 vCPUs (AMD EPYC), summing to 12 min.", "r²SCAN+U single point (32 atoms, 16 k-points, spin-polarised): 39 s on 4 vCPUs (AMD EPYC).", "Together these used 17 vCPU-hours.", "Its runs, timed or not, include those on the perfect crystal, but not any shared ones behind its element's energy."]}}